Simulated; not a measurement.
{"formula": "Y6Pd2In", "space_group": "Immm", "property": "optical response and colour of a metal", "method": {"name": "r²SCAN", "program": "dft", "known_error": "In our tests on 21 metals, its reflectance near 633 nm missed the measured one by 4 percentage points in the median, but by 19 to 28 in copper, TiN and AuAl₂, and in an earlier test by 38 in VN."}, "notes": ["The spectrum is that of independent particles, without local fields or spin–orbit coupling. The free electrons' damping isn't calculated, but taken as 0.1 eV. The transitions between bands are smeared by 0.1 eV, and their lifetimes, which would smooth peaks and dips, are left out.", "A reflectance is a flat surface's at normal incidence, and the colour is that of its mirror reflection in daylight. They and ε are means over polarisations. The film is free-standing and has that mean ε, and the sunlight is AM1.5G. The sphere is far smaller than the wavelength, and a value for a range is a mean over photon energy.", "The lowest plasmon is taken as the first energy at which ε₁ rises through zero with an ε₂ under 2, or under 5 if that zero is sharp. The strongest peak of energy loss can lie far higher. Over 8 eV ε₁ often grazes zero, so the plasmon can be many eV wide, and another zero could have counted. Its energy hasn't been tested against measurement."], "structure": {"cell": {"a": 9.511, "b": 9.882, "c": 10.38}, "sites": [["Y", "8l", 0, 0.3008, 0.2345], ["Y", "8m", 0.1983, 0, 0.1717], ["Y", "8n", 0.2915, 0.3181, 0], ["Pd", "4g", 0, 0.1546, 0], ["Pd", "4i", 0, 0, 0.3662], ["In", "2b", 0, 0.5, 0.5], ["In", "2d", 0.5, 0, 0.5]], "relaxed_in": "r²SCAN", "starting_structure": "a calculated one from the Alexandria database"}, "values": {"unscreened_plasma_energy_of_free_electrons_eV": 1.58, "least_unscreened_plasma_energy_over_polarisations_eV": 1.43, "polarisation_of_plasmon_and_onset": "along a", "lowest_plasmon_eV": 12.06, "interband_onset_eV": null, "reflectance_percent": {"450 nm": 48, "550 nm": 54, "633 nm": 56, "650 nm": 56}, "permittivity_at_633_nm": {"ε1": -3.7, "ε2": 17}, "interband_ε2": {"0.5 eV": 59, "0.75 eV": 46, "1 eV": 38, "1.25 eV": 32, "1.5 eV": 25, "2 eV": 16, "3 eV": 8.7, "5 eV": 6.9}, "plasmonic_quality_−ε1/ε2_at_633_nm": 0.22, "colour_CIELAB": {"L*": 78, "a*": -1, "b*": 6, "C*": 6}, "sunlight_absorbed_by_an_opaque_piece_percent": 43, "daylight_through_a_10_nm_film_percent": 30, "width_of_hyperbolic_range_eV": 0.0, "absorption_of_a_small_sphere_in_water_um2_per_um3": {"400 to 700 nm": 23, "700 to 1350 nm": 5.5}, "mean_interband_ε2_from_800_to_2500_nm": 38}, "ground_state": {"method": "r²SCAN", "program": "dft", "energy_above_hull_meV_per_atom": 10, "magnetic_order": "none"}, "notes_on_the_results": {"notes": ["The free electrons' plasma energy is 1.58 eV (1.8 along a, 1.5 along b and 1.4 along c). The plasmon is given for light polarised along a, where the crystal conducts best. That polarisation's ε₁ first rises through zero at 0.93 eV, but with an ε₂ of 29 that is too damped to count as a plasmon. The lowest zero that is sharp, or has little loss, is the plasmon at 12.06 eV.", "For light polarised along a, the ε₂ of the transitions between bands is already over 1 at 0.3 eV, the lowest energy that is looked at, so no onset is given. A clear window, in which it stays under 1 just above the plasmon, is looked for only where the plasmon lies under 5 eV.", "At 633 nm, depending on the polarisation, it reflects 53% along a, 52% along b and 61% along c, a contrast of 8 points by the unrounded values.", "The absorption of a small sphere of it in water has no strong, clear peak between 0.5 and 5 eV, but rises to 72 μm² per μm³ by 5 eV. The sphere's plasmon needs ε₁ near −3.5 and a small ε₂.", "From 3.08 eV to 4.37 eV, ε₁ is negative for one polarisation and positive for another, and that is the widest of several such stretches. But to count as hyperbolic it has to be larger in size than ε₂ in both, and no such range is 0.05 eV wide. Within that stretch it comes nearest at 3.66 eV, where ε is 0.79 + 7.4i along a, −0.72 + 7.1i along b and −0.29 + 6.7i along c."]}, "run_times": {"this_property": ["r²SCAN single point with independent-particle optics (18 atoms, 5×5×5 k-mesh, 329 bands, k·p interpolation between the k-points): 2.0 min on 16 vCPUs (Intel Xeon)."]}}